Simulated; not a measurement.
{"formula": "CsPuSeF2", "space_group": "Cmcm", "property": "Bader charges", "method": {"name": "r²SCAN+rVV10, with Bader's analysis of the density", "program": "our DFT code", "known_error": "In our tests on over 100 crystals, our DFT code's and VASP's mean charges of an element differed by 0.01 e in the median, and by about 0.3 e at most, in perchlorates, where our DFT code's match a calculation with all the electrons."}, "notes": ["A Bader charge is not an oxidation state: in a salt it's usually smaller, and in an alloy it also counts how the atoms share the space.", "Our own script averages the atoms' charges, and gives any maximum of the density on a bond between two like atoms of a non-metal or metalloid to those atoms.", "Electrons between the atoms, as in an electride, count as an atom's unless the density has a maximum there.", "The values leave out spin–orbit coupling.", "The remaining notes are on the crystal's structure and ground state.", "A partly filled 5f shell has several states in r²SCAN, and a calculation can end in one that is up to 0.1 eV per atom above the lowest, with another gap and another ranking of the magnetic orders.", "r²SCAN+rVV10 can give a metal moments that are too large, or that the real one lacks, and can choose the wrong order."], "caution": "The crystal's structure or ground state is in some doubt; see the notes after the results.", "values": {"mean_charges_e": {"Cs": 0.89, "Pu": 1.95, "Se": -1.25, "F": -0.8}, "mean_basin_volumes_Å3": {"Cs": 35.2, "Pu": 20.6, "Se": 36.9, "F": 16.8}}, "structure": {"cell": {"a": 4.162, "b": 14.712, "c": 8.271}, "sites": [["Cs", "4c", 0, 0.2636, 0.25], ["Pu", "4a", 0, 0, 0], ["Se", "4c", 0, 0.5279, 0.25], ["F", "8f", 0, 0.147, 0.5453]], "relaxed_in": "r²SCAN+rVV10", "starting_structure": "a calculated one from the Alexandria database"}, "ground_state": {"method": "r²SCAN+rVV10", "program": "our DFT code", "energy_above_hull_meV_per_atom": 51, "magnetic_order": "ferromagnetic", "kind_of_order_is_decided_in_this_method": false}, "notes_on_the_results": {"notes": ["The remaining notes are on the crystal's structure and ground state.", "The ground state's moments on plutonium are the spins alone, without the orbital moments that spin–orbit coupling brings. The real moments on plutonium, and their order, may be quite different, or they may vanish.", "The magnetic order is undecided, since the lowest states are too close to rank with confidence.", "The magnetic order is in doubt, since the runs that ranked the orders may have filled the orbitals differently.", "r²SCAN puts the filled 5f levels of plutonium too high and the empty ones too low, which can close a gap, and then makes its magnetic order unreliable. Such salts are usually insulators, so the real crystal may well have a gap.", "Spin–orbit coupling takes the ground state's density of states at the Fermi level from 0.03 to 0.18 per eV per atom."]}, "run_times": {"this_property": ["Our DFT code, r²SCAN+rVV10 single point with Bader charges (10 atoms, 160 k-points, spin-polarised): 53 s on 16 vCPUs (Intel Xeon)."]}}